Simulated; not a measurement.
{"formula": "SnGe7", "space_group": "P-43m", "property": "shifts of the vibrations at Γ with pressure", "method": {"name": "harmonic modes at Γ, from force constants by perturbation theory in r²SCAN, in cells with 2% less and more volume, with the shape and atoms relaxed", "program": "The DFT code, with our own scripts for the modes and their slopes", "known_error": "In our only test on a metal, Sb, the slope was nearly twice the measured one, while in 14 insulators without moments, half of 62 measured slopes, all under 10 cm⁻¹ per GPa, were met within 0.4."}, "notes": ["A Grüneisen parameter is −d ln ν/d ln V, and a slope is that times the frequency over the bulk modulus, both at zero pressure and 0 K.", "In our tests, two codes' Grüneisen parameters differed by up to 0.15 for lines above 170 cm⁻¹, and mostly by up to 0.4 for those from 90 to 150, and none under 90 was compared. For a line near 90 cm⁻¹ that pressure softens fast, they were −5.9 and −4.4.", "The k-points can move a metal's low modes far: in our tests a denser mesh raised one by half in one metal, and made a large imaginary one real in another.", "The values leave out spin–orbit coupling.", "The remaining notes are on the crystal's structure and ground state.", "r²SCAN puts grey tin, the reference for Sn, about 0.1 eV per atom too far below white tin, the metal (against the real difference in Mehl et al., arXiv:2010.07168). So a metal's formation energy can be about 0.1 eV too high for each Sn atom, as our fit to measured intermetallics also finds, with a wide scatter. That changes its energy above the hull only where elemental Sn is a competing phase."], "caution": "Some of these results are doubtful; see the notes after them.", "structure": {"cell": {"a": 5.795}, "sites": [["Sn", "1a", 0, 0, 0], ["Ge", "3c", 0, 0.5, 0.5], ["Ge", "4e", 0.2584, 0.2584, 0.2584]], "relaxed_in": "r²SCAN", "starting_structure": "an ordered model of a disordered alloy, made by putting other elements into a structure from the Materials Project or the Crystallography Open Database and relaxing it with the learned potential PET-OMat"}, "values": {"highest_mode_slope_cm-1_per_GPa": 4.8, "highest_mode_gruneisen_parameter": 1.13, "least_gruneisen_parameter_of_modes_from_50_cm-1": -1.2, "modes": [{"frequency_cm-1": 70, "symmetry": "T2", "allowed_in": "Raman and infrared", "gruneisen_parameter": -1.2, "slope_cm-1_per_GPa": -1.3, "kinetic_energy_and_motion": "Ge 65%, Sn 35%"}, {"frequency_cm-1": 79, "symmetry": "T1", "allowed_in": "neither Raman nor infrared", "gruneisen_parameter": -1.1, "slope_cm-1_per_GPa": -1.3, "kinetic_energy_and_motion": "Ge 100%"}, {"frequency_cm-1": 217, "symmetry": "T2", "allowed_in": "Raman and infrared", "gruneisen_parameter": 1.1, "slope_cm-1_per_GPa": 3.6, "kinetic_energy_and_motion": "Ge 71%, Sn 29%"}, {"frequency_cm-1": 221, "symmetry": "E", "allowed_in": "Raman", "gruneisen_parameter": 1.18, "slope_cm-1_per_GPa": 4.0, "kinetic_energy_and_motion": "Ge 100%"}, {"frequency_cm-1": 238, "symmetry": "A1", "allowed_in": "Raman", "gruneisen_parameter": 0.99, "slope_cm-1_per_GPa": 3.6, "kinetic_energy_and_motion": "Ge 100%; stretches Sn–Ge"}, {"frequency_cm-1": 249, "symmetry": "T1", "allowed_in": "neither Raman nor infrared", "gruneisen_parameter": 1.6, "slope_cm-1_per_GPa": 6.1, "kinetic_energy_and_motion": "Ge 100%; stretches Ge–Ge"}, {"frequency_cm-1": 252, "symmetry": "T2", "allowed_in": "Raman and infrared", "gruneisen_parameter": 1.47, "slope_cm-1_per_GPa": 5.7, "kinetic_energy_and_motion": "Ge 86%; stretches Ge–Ge and Sn–Ge"}, {"frequency_cm-1": 276, "symmetry": "T2", "allowed_in": "Raman and infrared", "gruneisen_parameter": 1.13, "slope_cm-1_per_GPa": 4.8, "kinetic_energy_and_motion": "Ge 96%; stretches Ge–Ge"}], "bulk_modulus_GPa": 65}, "ground_state": {"method": "r²SCAN", "program": "dft", "energy_above_hull_meV_per_atom": 35, "magnetic_order": "none"}, "notes_on_the_results": {"notes": ["If it's really a metal, free electrons largely hide the infrared lines.", "A separate calculation of its harmonic spectrum, by frozen waves, found no imaginary mode at its own wavevectors.", "The remaining notes are on the crystal's structure and ground state.", "The ground state's bands, in r²SCAN, touch or overlap only slightly, and that functional can close a real gap."]}, "run_times": {"this_property": ["r²SCAN relaxation in a fixed cell (8 atoms, 500 k-points, 1 step): 18 s on 4 vCPUs (Intel Xeon Platinum 8488C).", "r²SCAN relaxation in a fixed cell, 2 runs (8 atoms, 500 k-points, 3 steps): 7 to 11 s each on 16 vCPUs (AMD EPYC).", "r²SCAN DFPT Γ-point phonons with their ground state, 3 runs (8 atoms, 500 k-points): 4.5 to 4.8 min each on 16 vCPUs (AMD EPYC), summing to 14 min.", "Together these used 3.8 vCPU-hours."]}}